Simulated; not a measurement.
{"formula": "Ti10GeSb6", "space_group": "P-31m", "property": "plasma frequency and Fermi velocity", "method": {"name": "r²SCAN", "program": "The DFT code and BoltzTraP2 26.3.1", "known_error": "In our tests on 28 metals, its plasma frequencies missed the measured ones by 13% in the median and were mostly too high, most of all in the magnets Fe and FeSn, at 1.7 and 2.6 times the measured."}, "notes": ["BoltzTraP2 interpolated the bands from 621 irreducible k-points. The sums over the Fermi surface are at 300 K, without spin–orbit coupling. The plasma frequency is Drude's, unscreened. All electrons are taken to have one mean free path λ, which isn't calculated. Correlations that make electrons heavier are left out."], "structure": {"cell": {"a": 8.095, "c": 5.494}, "sites": [["Ti", "2c", "1/3", "2/3", 0], ["Ti", "2d", "1/3", "2/3", 0.5], ["Ti", "6k", 0.2581, 0, 0.2635], ["Ge", "1a", 0, 0, 0], ["Sb", "6k", 0.3884, 0, 0.7503]], "relaxed_in": "r²SCAN", "starting_structure": "a calculated one from the Alexandria database"}, "values": {"plasma_frequency_eV": 1.91, "rms_fermi_velocity_1e5_m_per_s": 1.88, "resistivity_times_mean_free_path_1e-16_ohm_m2": 29.3, "lowest_plasma_frequency_eV": 1.72, "highest_plasma_frequency_eV": 2.23, "resistivity_times_mean_free_path_along_best_axis_1e-16_ohm_m2": 23.5, "resistivity_times_mean_free_path_along_worst_axis_1e-16_ohm_m2": 33.4}, "ground_state": {"method": "r²SCAN", "program": "dft", "energy_above_hull_meV_per_atom": 0, "magnetic_order": "none"}, "notes_on_the_results": {"notes": ["The plasma frequency is 1.72 eV in the ab plane and 2.23 along c, with a root mean square of 1.91. On their own k-mesh, these sums have 0.72 states per eV and atom at the Fermi level.", "The resistivity times λ is 33.4 × 10⁻¹⁶ Ω m² in the ab plane and 23.5 along c, with a harmonic mean of 29.3."]}, "run_times": {"this_property": ["r²SCAN single point with band energies, 7 runs (17 atoms, 175 k-points): from 10 s (bands at 44 k-points) to 45 s (bands at 621 k-points) on 16 vCPUs (AMD EPYC), summing to 3.5 min.", "BoltzTraP2, band interpolation and Boltzmann transport, 4 runs (17 atoms): from 3 s (9 bands, 44 irreducible k-points) to 5 s (10 bands, 621 irreducible k-points) on 4 vCPUs (Intel Xeon), summing to 14 s.", "Together these used 56 vCPU-minutes."]}}